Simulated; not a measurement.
{"formula": "Sc3NiPd2Sn3", "space_group": "P-62m", "property": "optical response and colour of a metal", "method": {"name": "r²SCAN", "program": "dft", "known_error": "In our tests on 21 metals, its reflectance near 633 nm missed the measured one by 4 percentage points in the median, but by 19 to 28 in copper, TiN and AuAl₂, and in an earlier test by 38 in VN."}, "notes": ["The spectrum is that of independent particles, without local fields or spin–orbit coupling. The free electrons' damping isn't calculated, but taken as 0.1 eV. The transitions between bands are smeared by 0.1 eV, and their lifetimes, which would smooth peaks and dips, are left out.", "A reflectance is a flat surface's at normal incidence, and the colour is that of its mirror reflection in daylight. They and ε are means over polarisations. The film is free-standing and has that mean ε, and the sunlight is AM1.5G. The sphere is far smaller than the wavelength, and a value for a range is a mean over photon energy. The dip is the lowest clear local minimum from 390 to 750 nm, and its place is only rough.", "The lowest plasmon is taken as the first energy at which ε₁ rises through zero with an ε₂ under 2, or under 5 if that zero is sharp. The strongest peak of energy loss can lie far higher. Over 8 eV ε₁ often grazes zero, so the plasmon can be many eV wide, and another zero could have counted. Its energy hasn't been tested against measurement."], "caution": "Some of these results are doubtful; see the notes after them.", "values": {"unscreened_plasma_energy_of_free_electrons_eV": 3.07, "least_unscreened_plasma_energy_over_polarisations_eV": 1.35, "polarisation_of_plasmon_and_onset": "along c", "lowest_plasmon_eV": 13.92, "interband_onset_eV": null, "reflectance_percent": {"450 nm": 48, "550 nm": 51, "633 nm": 50, "650 nm": 50}, "permittivity_at_633_nm": {"ε1": 6.2, "ε2": 21}, "dip_in_reflectance": {"wavelength_nm": 440, "reflectance_percent": 47}, "interband_ε2": {"0.5 eV": 5.3, "0.75 eV": 13, "1 eV": 33, "1.25 eV": 32, "1.5 eV": 28, "2 eV": 21, "3 eV": 19, "5 eV": 8.8}, "colour_CIELAB": {"L*": 76, "a*": -2, "b*": 1, "C*": 3}, "sunlight_absorbed_by_an_opaque_piece_percent": 45, "daylight_through_a_10_nm_film_percent": 21, "width_of_hyperbolic_range_eV": 0.19, "absorption_of_a_small_sphere_in_water_um2_per_um3": {"400 to 700 nm": 12, "700 to 1350 nm": 3.9}, "mean_interband_ε2_from_800_to_2500_nm": 24}, "structure": {"cell": {"a": 7.412, "c": 3.536}, "sites": [["Sc", "3f", 0.3911, 0, 0], ["Ni", "1a", 0, 0, 0], ["Pd", "2d", "1/3", "2/3", 0.5], ["Sn", "3g", 0.7374, 0, 0.5]], "relaxed_in": "r²SCAN", "starting_structure": "a calculated one from the Open Quantum Materials Database"}, "ground_state": {"method": "r²SCAN", "program": "dft", "energy_above_hull_meV_per_atom": 0, "magnetic_order": "none"}, "notes_on_the_results": {"notes": ["The free electrons' plasma energy is 3.07 eV (1.4 across c and 5.0 along c). The plasmon is given for light polarised along c, where the crystal conducts best. That polarisation's ε₁ first rises through zero at 0.67 eV, but with an ε₂ of 17 that is too damped to count as a plasmon. The lowest zero that is sharp, or has little loss, is the plasmon at 13.92 eV.", "Up to 8 eV, the mean ε₂ of the transitions between bands has a local peak of 34 at 1.1 eV. For light polarised along c, the ε₂ of the transitions between bands is already over 1 at 0.3 eV, the lowest energy that is looked at, so no onset is given. A clear window, in which it stays under 1 just above the plasmon, is looked for only where the plasmon lies under 5 eV.", "At 633 nm, by axis, ε is 8.4 + 26i across c and 1.8 + 11i along c. Depending on the polarisation, it reflects 54% across c and 42% along c, a contrast of 13 points by the unrounded values.", "The absorption of a small sphere of it in water has no strong, clear peak between 0.5 and 5 eV, but rises to 60 μm² per μm³ by 5 eV. The sphere's plasmon needs ε₁ near −3.5 and a small ε₂.", "From 0.42 eV to 0.61 eV the crystal is hyperbolic: ε₁ is negative for one polarisation and positive for another, and in both larger in size than ε₂. The loss matters least at 0.50 eV, where ε is 21 + 7.9i across c and −55 + 22i along c. Its lower end is set by the positive ε₁, and just beyond it ε is 15 + 16i across c. Its upper end is set by the negative ε₁, and just beyond it ε is −14 + 16i along c.", "Its free electrons move almost only along one direction. Such a metal often opens a gap by a Peierls distortion, which needs a larger cell or less symmetry than the relaxation allows."]}, "run_times": {"this_property": ["r²SCAN single point with independent-particle optics (9 atoms, 432 k-points, 146 bands, k·p interpolation between the k-points): 2.3 min on 4 vCPUs (AMD EPYC)."]}}